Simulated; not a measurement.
{"formula": "AgBi2PuO8", "space_group": "C2/m", "property": "band gap", "method": {"name": "HSE06, without phonons or spin–orbit coupling", "program": "dft", "known_error": "We have no test on such magnets, and in our tests on four magnetic dioxides of actinides HSE06 missed the measured gap by 0.3 eV on average."}, "notes": ["Whether the gap is direct is judged in the zone of the magnetic cell, which is twice as large as the crystal's primitive cell and folds its bands.", "Spin–orbit coupling, which is left out, may narrow or close this gap.", "In our tests on 266 insulators with bismuth, it took 0.45 eV off the gap in the median, and up to 1.7.", "HSE06 with spin–orbit coupling isn't set up here for magnets.", "The remaining notes are on the crystal's structure and ground state.", "A partly filled 5f shell has several states in r²SCAN, and a calculation can end in one that is up to 0.1 eV per atom above the lowest, with another gap and another ranking of the magnetic orders.", "r²SCAN puts the filled 5f levels of plutonium too high and the empty ones too low, which can close a gap.", "Without a U, r²SCAN can turn an insulating oxide or halide with moments into a metal.", "r²SCAN can give a metal moments that are too large, or that the real one lacks, and can choose the wrong order."], "caution": "The crystal's structure or ground state is in some doubt; see the notes after the results.", "structure": {"cell": {"a": 7.432, "b": 6.912, "c": 7.195, "beta": 94.03}, "sites": [["Ag", "2a", 0, 0, 0], ["Bi", "4i", 0.4556, 0, 0.2343], ["Pu", "2c", 0, 0, 0.5], ["O", "4g", 0, 0.2948, 0], ["O", "4h", 0, 0.284, 0.5], ["O", "4i", 0.1626, 0, 0.2384], ["O", "4i", 0.1987, 0, 0.6642]], "relaxed_in": "r²SCAN", "starting_structure": "a calculated one from the Alexandria database"}, "values": {"band_gap_eV": 0.46, "gap_type": "indirect", "least_direct_gap_eV": 0.65, "band_gap_with_spin_orbit_eV": null}, "ground_state": {"method": "r²SCAN", "program": "dft", "energy_above_hull_meV_per_atom": 74, "band_gap_eV": 0.0, "band_gap_with_spin_orbit_eV": 0.0, "magnetic_order": "antiferromagnetic", "kind_of_order_is_decided_in_this_method": false}, "notes_on_the_results": {"notes": ["The remaining notes are on the crystal's structure and ground state.", "The ground state's moments on plutonium are the spins alone, without the orbital moments that spin–orbit coupling brings. The real moments on plutonium, and their order, may be quite different, or they may vanish.", "The magnetic order is undecided, since the lowest states are too close to rank with confidence."]}, "run_times": {"this_property": ["HSE06 single point with band energies, 3 runs (24 atoms, 48 k-points, spin-polarised): from 15 min to 17 min (both of those: bands at 5 k-points) on 32 vCPUs (Intel Xeon), summing to 47 min.", "PBEsol+U single point, 2 runs (24 atoms, 8 k-points, spin-polarised): 38 to 78 s each on 4 vCPUs (Intel Xeon).", "PBEsol+U search for the lowest filling of the orbitals (24 atoms, 8 k-points, spin-polarised, light settings): 92 s on 4 vCPUs (Intel Xeon).", "Together these used 25 vCPU-hours."]}}